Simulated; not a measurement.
{"subject": "Segregation of Mg in place of Cu to the coincidence interface of Al-terminated θ-CuAl2(001) with two sheets of graphene", "series": ["Guests in place of Cu at the coincidence interface of Al-terminated θ-CuAl2(001) with two sheets of graphene, in which the guest changes", "Mg in place of Cu at the interfaces of CuAl2 (θ phase), in which the other material or the faces that meet changes"], "method": "Plane-wave PAW r²SCAN+rVV10, at a cutoff of 450 eV, with no spin–orbit coupling, zero-point energy or entropy. The periodic cell has 170 sites and one guest for every 1.08 nm² of the interface, 8.5 Å from its images. Its size is fixed, and its second interface, whose atoms are held, is 13.3 Å away across the CuAl2. The learned potential PET-MAD proposed forms at the interface from 32 starts. r²SCAN+rVV10 relaxed 5 of those forms, mostly the likeliest to be lowest. The perfect crystal, in a cell of 96 sites, was searched likewise. Throughout, the perfect crystal included, the guest replaces one Cu atom. It may prefer another sort of site, which isn't compared here. A guest beside a vacancy wasn't tried, and a large one may lie lower there. Nor was it tried on the sites of the C or inside that, where it may lie lower. Relaxations ran to 0.015 eV/Å, looser than the program's default, on 5 k-points with a Gaussian smearing of 0.25 eV. Each energy is a single point on 27 k-points, at a smearing of 0.15 eV, with a search for lower electronic states, extrapolated to no smearing. In those the program solves a few k-points and interpolates to the rest, which isn't its default, and the search's trials take a coarser mesh. The other cells' meshes are about as dense. The other methods are such single points on r²SCAN+rVV10's lowest structures, scaled to their own volume of CuAl2: rev-vdW-DF2 (390 eV, lengths × 1.0121) and RPBE+D4 (390 eV, lengths × 0.9952). Neighbours are an element's atoms up to 1.25 times as far as its nearest. A Bader charge is left out where the program warned that the basins are ill-defined. A segregation energy is a form's energy less that of the guest's lowest form in the perfect crystal, so a negative one means that the interface binds it. Whether the guest would dissolve or precipitate isn't tested.", "known_errors": "In our tests on 6 cases at interfaces, twice the area moved the lowest segregation energy by 0.04 eV on average (8% of the mean size, and at most 0.11 eV), and the change in the work of separation by 0.07 eV on average (8% of the mean size, and at most 0.18 eV). Harder searches on other potentials found a form over 0.05 eV lower, in the bulk or at the interface, in none of 20 random cases, and on the faces in 4 of 20. None of those tests had a compound wire or SiO2. ", "lab_check": "Too few measurements could be compared to pass or fail our segregation energies at interfaces. Against the only one, a loosely measured enthalpy at Al's interface with Al₂O₃, r²SCAN bound the guest too weakly, by 57% of the measured size.", "clean_interface": {"method": "r²SCAN+rVV10", "surface_cells_of_wire_and_partner": [3, 20], "angle_between_their_shortest_lattice_vectors_deg": 15.0, "wire_strain_percent": 0, "partner_principal_strains_percent": [3.5, -0.4], "wire_thickness_A": 13.3, "partner_thickness_A": 6.5, "wire_atoms_in_a_full_layer": 18, "wire_atoms_added_at_the_interface": 0, "wires_outer_layers": [{"atoms": 12, "spacing_from_the_partners_first_layer_A": 3.49}, {"atoms": 6, "spacing_from_the_partners_first_layer_A": 4.45}], "pairs_across_the_interface": {"Al-C": {"shortest_A": 3.5}, "Cu-C": {"shortest_A": 4.48}}, "work_of_separation_J_m2": 0.35, "work_of_parting_one_layer_within_the_wire_J_m2": 2.4, "found_by": "learned potentials' searches over translations and the number of the wire's formula units, with the lowest forms relaxed in r²SCAN+rVV10. The orientation and termination were chosen, and the interface was kept sharp."}, "doubts": ["Some of these results are doubtful; see the notes after them."], "in_the_perfect_crystal": [{"form": "in place of Cu", "r²SCAN+rVV10": {"site_without_the_guest": {"neighbours": "2 Cu at a mean 2.39 Å and 8 Al at a mean 2.55 Å", "Voronoi_volume_A3": 12.0}, "guest_to_neighbours_A": {"Cu": [2.4, 2.4], "Al": [2.7, 2.7, 2.7, 2.7, 2.7, 2.7, 2.7, 2.7]}, "guest_Voronoi_volume_A3": 13.9, "largest_move_of_the_host_A": 0.16, "guest_Bader_charge_e": 1.51}}], "at_the_interface": [{"form": "off its site, 0.4 Å from the plane, with one Cu site left empty 2.4 Å away", "such_places_per_nm2": 1.86, "r²SCAN+rVV10": {"site_without_the_guest": {"neighbours": "1 Cu at a mean 2.45 Å and 8 Al at a mean 2.53 Å", "Voronoi_volume_A3": 13.4}, "guest_off_that_site_A": 2.35, "guest_to_neighbours_A": {"C": [2.57, 2.58, 2.65, 2.66, 2.79, 2.79], "Al": [2.77, 2.82, 2.85, 2.89]}, "guest_Voronoi_volume_A3": 19.5, "largest_move_of_the_host_A": 0.58, "guest_Bader_charge_e": 1.49, "segregation_energy_eV": -0.34}}, {"form": "off its site, 0.5 Å from the plane, with one Cu site left empty 2.2 Å away", "such_places_per_nm2": 1.86, "r²SCAN+rVV10": {"site_without_the_guest": {"neighbours": "1 Cu at a mean 2.47 Å and 8 Al at a mean 2.54 Å", "Voronoi_volume_A3": 13.6}, "guest_off_that_site_A": 2.18, "guest_to_neighbours_A": {"C": [2.49, 2.52, 2.87, 2.93], "Al": [2.74, 2.78, 2.82, 2.86]}, "guest_Voronoi_volume_A3": 20.3, "largest_move_of_the_host_A": 0.64, "guest_Bader_charge_e": 1.46, "segregation_energy_eV": -0.33}}, {"form": "off its site, 0.7 Å from the plane, with one Cu site left empty 2.1 Å away", "such_places_per_nm2": 1.86, "r²SCAN+rVV10": {"site_without_the_guest": {"neighbours": "1 Cu at a mean 2.45 Å and 8 Al at a mean 2.53 Å", "Voronoi_volume_A3": 13.4}, "guest_off_that_site_A": 2.13, "guest_to_neighbours_A": {"C": [2.54, 2.73, 2.87, 3.16, 3.17], "Al": [2.76, 2.8, 2.81, 2.94]}, "guest_Voronoi_volume_A3": 21.1, "largest_move_of_the_host_A": 1.02, "guest_Bader_charge_e": 1.46, "segregation_energy_eV": -0.3}}], "lowest_form": {"segregation_energy_eV": {"r²SCAN+rVV10": -0.34, "rev-vdW-DF2": -0.27, "RPBE+D4": -0.65}, "agreement": "The methods agree on the sign. In r²SCAN+rVV10, rev-vdW-DF2 and RPBE+D4 the interface binds the guest. They span 0.38 eV, or 58% of the largest."}, "cohesion": {"method": "The cell is parted between its two materials by 13 Å of vacuum, with a dipole correction, and relaxed. The change in the work of separation is the guest's energy on the faces less that in its lowest form at the interface (Rice and Wang's measure), so a positive one strengthens it and a negative one embrittles it. This is ideal brittle parting, with no plasticity, and it matters only as far as the guest gathers there. r²SCAN+rVV10 relaxed 7 of the potential's forms on the faces. The two materials stay joined at the cell's second interface.", "lab_check": "This sort missed its lab check, of the sign of a guest's effect on adhesion. With the guest in the lowest form that counted on either face, r²SCAN (in some cases r²SCAN+rVV10) had the right sign in 12 of 13 cases where it lowers a measured adhesion, and in 6 of 11 where it raises one (3 of 11 before we found values on oxides' faces unsound, and stopped counting them). With the guest kept on the wire's face those were 9 of 13 and 9 of 11. Most of the measurements are loose, and a bare face can be far more reactive than a real one.", "doubts": ["Some of these results are doubtful; see the notes after them."], "with_the_guest_on_the_face_of_the_wire": {"form": "in place of Cu, 0.3 Å beneath the outermost plane of the face of CuAl2, though open to the vacuum", "r²SCAN+rVV10": {"site_without_the_guest": {"neighbours": "1 Cu at a mean 2.46 Å and 8 Al at a mean 2.53 Å", "Voronoi_volume_A3": 13.7}, "guest_off_that_site_A": 0.62, "guest_to_neighbours_A": {"Al": [2.74, 2.74, 2.77, 2.87, 2.88, 2.91, 2.97, 2.98], "Cu": [2.86]}, "largest_move_of_the_host_A": 0.9, "change_in_work_function_eV": 0.01, "segregation_energy_eV": -0.41}, "change_in_work_of_separation_eV_per_guest": {"r²SCAN+rVV10": -0.07, "rev-vdW-DF2": -0.01, "RPBE+D4": -0.2}, "at_this_coverage": {"r²SCAN+rVV10": {"J_m2": -0.01, "percent_of_the_clean_work": -3.0}}, "agreement": "In r²SCAN+rVV10 and RPBE+D4 it lowers the work of this parting, which may not be the easiest. In rev-vdW-DF2 the value is within 0.05 eV of zero. They span 0.19 eV, or 95% of the largest."}, "with_the_guest_on_the_face_of_the_other_material": {"form": "3.6 Å beyond the outermost plane of the face of C, with one Cu site left empty on the other face", "r²SCAN+rVV10": {"site_without_the_guest": {"neighbours": "1 Cu at a mean 2.45 Å and 8 Al at a mean 2.53 Å", "Voronoi_volume_A3": 13.5}, "guest_to_neighbours_A": {"C": [3.86, 3.9, 3.9, 3.94, 3.94, 3.94, 4.54, 4.62, 4.63, 4.67, 4.68, 4.69]}, "largest_move_of_the_host_A": 1.35, "guest_Bader_charge_e": 0.06, "change_in_work_function_eV": 0.11, "segregation_energy_eV": 1.14}, "change_in_work_of_separation_eV_per_guest": {"r²SCAN+rVV10": 1.48, "rev-vdW-DF2": 1.16, "RPBE+D4": 0.7}, "at_this_coverage": {"r²SCAN+rVV10": {"J_m2": 0.22, "percent_of_the_clean_work": 62.9}}, "agreement": "The methods agree on the sign. In r²SCAN+rVV10, rev-vdW-DF2 and RPBE+D4 it raises the work of this parting, which may not be the easiest. They span 0.78 eV, or 53% of the largest."}, "notes_on_the_results": {"doubts": ["A form on the faces that relaxed about 0.8 eV lower isn't counted, since in it the guest or a host's atom moved to the other element's site.", "A form that counts on the faces moves three or more of the host's atoms by over 0.6 Å in this narrow cell, so its energy may depend on the coverage. ", "A form on the C that relaxed about 2.4 eV lower than the one given there isn't counted, since in it the guest or a host's atom moved to the other element's site.", "In RPBE+D4, on the faces, the program questioned a state or an energy (dispersion_reference_change)."]}}, "structure": {"about": "The lowest form at the interface, relaxed in r²SCAN+rVV10, in Å, from the guest outwards. The interface is normal to z.", "cell": [[5.99, 5.99, 0.0], [-11.981, 5.99, 0.0], [-0.42, -0.42, 19.72]], "atoms": "Mg 0.00 0.00 0.00; C 1.24 -0.24 2.24; C 0.23 -1.25 2.24; C 0.83 1.16 2.24; C -1.17 -0.84 2.23; Al -2.28 0.78 -1.36; C -0.57 1.57 2.23; C -1.58 0.56 2.24; Al 1.49 1.97 -1.35; Al -0.25 -2.45 -1.44; Al 2.33 -0.90 -1.45; C 2.63 -0.64 2.21; C 0.63 -2.64 2.22; C 1.83 2.16 2.21; C -2.17 -1.84 2.21; C -0.97 2.96 2.20; C -2.97 0.96 2.21; Al -1.63 -0.98 -3.52; Al -0.65 1.88 -3.49; Al -0.50 3.75 -1.42; Al -3.84 -1.30 -1.21; C 3.03 -2.03 2.20; C 3.63 0.36 2.21; C 2.03 -3.04 2.20; C -0.37 -3.64 2.21; C 3.22 1.76 2.21; C -1.77 -3.23 2.20; C 1.42 3.55 2.21; C -3.56 -1.43 2.20; Al 1.31 -2.10 -3.70; Al 2.43 0.92 -3.67; C 0.03 3.96 2.20; C -3.97 -0.04 2.20; Cu -2.52 -3.02 -2.34; Al 4.29 0.84 -1.42; Cu -2.67 2.99 -2.29; C -2.37 3.36 2.19; C -3.37 2.36 2.20; Cu 0.36 -0.03 -4.68; Al 1.60 -4.29 -1.19; Cu 3.33 -3.00 -2.40; Al -3.62 0.90 -3.69; Al 1.29 3.83 -3.68; C 5.02 -0.04 2.19; Al -4.85 2.12 -1.41; Al -0.57 -4.01 -3.69; C 4.42 -2.44 2.18; C 2.43 -4.43 2.18; C -0.11 0.12 5.53; C 0.30 -1.29 5.51; C 0.90 1.12 5.48; C -1.51 0.52 5.48; Al 4.31 -0.99 -3.68; C -5.36 0.36 2.19; Al 5.30 -2.01 -1.34; C -2.77 4.75 2.18; C -4.76 2.76 2.18; C 1.69 -1.68 5.47; C -0.71 -2.29 5.47; C 2.29 0.71 5.48; C 5.42 -1.43 2.17; C -2.50 -0.48 5.46; C 0.49 2.51 5.46; C -1.90 1.91 5.49; C 2.69 -0.68 5.46; Cu -5.67 -0.06 -2.33; C -2.10 -1.87 5.48; Cu -2.64 2.95 -4.76; Cu -2.61 -3.02 -4.78; Al -1.64 0.94 -5.94; C -0.90 2.91 5.46; Al -0.61 -2.02 -5.96; Al -3.55 5.07 -1.40; Al -1.71 5.00 -3.62; C -5.76 1.76 2.18; Al 1.33 2.00 -5.96; C 6.02 0.96 2.19; Al 2.38 -0.98 -6.00; C 4.83 -3.83 2.18; C 3.82 -4.83 2.18; C -0.30 -3.68 5.46; Cu 3.36 -3.03 -4.83; C 2.09 -3.08 5.51; C 3.29 1.71 5.53; C 1.49 3.51 5.48; Al 2.41 -5.07 -3.69; C -3.90 -0.08 5.47; C -6.36 -0.64 2.19; Cu 6.35 -0.06 -2.40; C -3.30 2.31 5.54; C 1.09 -4.08 5.47; C 4.08 -1.09 5.48; C -3.10 -2.88 5.54; Al -3.57 -0.97 -5.97; C -1.31 4.30 5.49; C -4.31 1.30 5.49; Al -4.70 3.90 -3.66; Cu 0.36 -0.01 -7.14; Al -0.61 3.90 -5.97; Al 1.31 -3.97 -6.02; C 4.69 1.32 5.49; C 6.82 -1.84 2.18; Cu -5.65 -0.05 -4.78; C 3.49 -3.48 5.53; C -4.89 -1.09 5.50; Al 4.30 0.93 -6.02; C 4.49 -2.47 5.48; C 5.08 -0.08 5.53; C -3.70 3.71 5.50; C -2.70 4.71 5.47; C 7.42 0.56 2.18; Cu -0.03 -0.39 7.78; Al -6.58 2.01 -3.67; Al -4.68 2.00 -6.00; Al -7.68 0.98 -1.38; Cu 6.36 -0.05 -4.82; C -7.75 -0.24 2.18; C -5.70 1.72 5.46; C 7.82 -0.84 2.17; Cu -2.64 2.95 -7.16; C 3.89 -4.88 5.48; Al 5.39 -2.07 -6.03; C -6.30 -0.68 5.54; Cu 3.36 2.99 -7.17; Cu 3.35 -3.02 -7.20; C 2.89 -5.88 5.46; C 5.88 -2.88 5.46; C 6.49 -0.49 5.54; Al -1.67 -0.96 -8.35; Al -3.59 4.99 -6.00; Al -0.60 2.02 -8.35; C -6.70 0.72 5.49; Al 1.31 -2.05 -8.37; Cu 2.97 2.60 7.78; Al 2.40 0.94 -8.35; Cu -3.14 2.47 7.79; Cu 2.98 -3.40 7.78; C 6.89 -1.89 5.48; Cu -5.63 -0.05 -7.16; Al -3.59 0.90 -8.35; Al 0.91 1.63 9.03; Al -2.11 0.49 9.03; C 7.49 0.52 5.48; Al 1.31 3.91 -8.35; Al 2.01 -1.36 9.03; Al -0.99 -2.46 9.03; Al 4.30 -0.95 -8.37; Cu 0.37 0.00 -9.56; Cu 6.35 -0.02 -7.19; Al -1.06 3.46 9.04; Al -7.67 0.93 -6.01; Cu 5.97 -0.40 7.78; Al 3.92 0.54 9.02; Al -1.70 4.99 -8.35; Cu -6.13 -0.52 7.79; Al -4.04 -1.40 9.03; Al 0.91 -4.36 9.03; Al 2.42 -5.07 -8.37; Al 5.41 2.04 -8.36; Cu -2.66 2.95 -9.56; Al -4.69 3.92 -8.36; Al -5.15 1.56 9.04; Cu 3.37 2.99 -9.57; Cu 3.37 -3.00 -9.58; Al 5.00 -2.46 9.03; Al -6.58 2.01 -8.37; Al -4.01 4.57 9.03; Cu -5.65 -0.05 -9.56; Cu 6.36 0.00 -9.57; Al -8.12 0.50 9.03"}, "notes_on_the_results": {"doubts": ["In RPBE+D4, at the interface, the program questioned a state or an energy (dispersion_reference_change)."]}, "run_times": ["r²SCAN+rVV10 stresses of the perfect crystal, for its lattice, in the DFT code (6 atoms): 122 s on 16 vCPUs (AMD EPYC).", "relaxations with the learned potential PET-MAD, which propose the guest's sites, 3 runs (96 to 170 atoms): 72 to 1,403 s each on 16 vCPUs (AMD EPYC, Intel Xeon).", "r²SCAN+rVV10 relaxation, 27 runs (96 to 170 atoms): 94 to 1,716 s each on 8 vCPUs (AMD EPYC, AMD EPYC 9755, Intel Xeon, Intel Xeon 6975P-C, Intel Xeon Platinum 8488C).", "r²SCAN+rVV10 single point, with a search for lower electronic states, in the DFT code, 2 runs (96 atoms): 334 to 404 s each on 8 vCPUs (AMD EPYC, Intel Xeon).", "rev-vdW-DF2 stresses of the perfect crystal, for its lattice, in the DFT code (6 atoms): 88 s on 16 vCPUs (AMD EPYC).", "rev-vdW-DF2 single point, with a search for lower electronic states, in the DFT code, 2 runs (96 atoms): 165 to 717 s each on 8 vCPUs (AMD EPYC, Intel Xeon).", "RPBE+D4 stresses of the perfect crystal, for its lattice, in the DFT code (6 atoms): 64 s on 16 vCPUs (AMD EPYC).", "RPBE+D4 single point, with a search for lower electronic states, in the DFT code, 2 runs (96 atoms): 206 to 210 s each on 8 vCPUs (AMD EPYC, Intel Xeon).", "r²SCAN+rVV10 single point, with a search for lower electronic states, in the DFT code, 2 runs (170 atoms): 30 to 40 s each on one H200.", "r²SCAN+rVV10 single point, with a search for lower electronic states, in the DFT code, 6 runs (170 atoms): 34 to 58 s each on one H100.", "rev-vdW-DF2 single point, with a search for lower electronic states, in the DFT code, 4 runs (170 atoms): 22 to 29 s each on one H100.", "rev-vdW-DF2 single point, with a search for lower electronic states, in the DFT code, 2 runs (170 atoms): 19 to 22 s each on one H200.", "RPBE+D4 single point, with a search for lower electronic states, in the DFT code, 4 runs (170 atoms): 23 to 39 s each on one H100.", "RPBE+D4 single point, with a search for lower electronic states, in the DFT code, 2 runs (170 atoms): 18 to 20 s each on one H200."]}